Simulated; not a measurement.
{"formula": "CuSeO4", "space_group": "C222_1", "property": "band gap and magnetic moments under pressure", "method": {"name": "r²SCAN, from cells of slightly less and more volume with the shape and atoms relaxed, at 0 K", "program": "dft", "known_error": "In our tests of r²SCAN on nine mostly stiff crystals without moments, the gap's dE/d ln V was on average 1.0 eV from the measured one and its dE/dP 7 meV per GPa, though a soft crystal's error per GPa can be many times that, and those tests say nothing of a magnet's slopes."}, "notes": ["The remaining notes are on the crystal's structure and ground state.", "r²SCAN binds monovalent Cu in oxides too weakly against divalent Cu and the metal, by about 0.1 eV for each Cu atom in our test against measurement. So it makes Cu₂O unstable against CuO and Cu, though the real one is stable.", "r²SCAN can choose the wrong magnetic order, or give one to a crystal that really has none."], "caution": "The crystal's structure or ground state is in some doubt; see the notes after the results.", "structure": {"cell": {"a": 5.318, "b": 8.186, "c": 7.712}, "sites": [["Cu", "4b", 0, 0.2066, 0.25], ["Se", "4a", 0.394, 0, 0], ["O", "8c", 0.074, 0.3415, 0.0493], ["O", "8c", 0.2204, 0.0344, 0.1727]], "relaxed_in": "r²SCAN", "starting_structure": "a calculated one from the Alexandria database"}, "values": {"gap_slope_with_pressure_meV_per_GPa": 47.0, "gap_slope_with_log_volume_eV": -1.19, "least_direct_gap_slope_with_log_volume_eV": -1.64, "log_moment_slope_with_log_volume": 0.0, "hydrostatic_bulk_modulus_GPa": 25.3}, "ground_state": {"method": "r²SCAN", "program": "dft", "energy_above_hull_meV_per_atom": 54, "band_gap_eV": 1.24, "magnetic_order": "ferromagnetic", "kind_of_order_is_decided_in_this_method": false}, "notes_on_the_results": {"notes": ["With 2% less and more volume (steps of 0.02 in ln V), and the shape and atoms relaxed, in the same magnetic order, the pressure changes by +0.54 and −0.47 GPa, which is a bulk modulus of 25.3 GPa. Each 1% of volume changes a by 0.65%, b by 0.11% and c by 0.24%.", "The r²SCAN gap changes by +23 meV when squeezed and by −24 meV when stretched, so dE/d ln V is −1.19 eV and dE/dP is 47.0 meV per GPa.", "The least direct gap changes by +33 meV when squeezed and by −33 meV when stretched, so its dE/d ln V is −1.64 eV and its dE/dP is 64.8 meV per GPa.", "The integral of the spin density's size, which is 0.18 μB per atom, changes by 0.00% when squeezed and by 0.00% when stretched, so d ln m/d ln V is 0.00. The net moment doesn't change.", "The remaining notes are on the crystal's structure and ground state.", "The crystal lies 54 meV per atom above another structure of this formula, one from the Materials Project in space group Pnma.", "The magnetic order is undecided, since the lowest states are too close to rank with confidence.", "The gap depends on the order: in r²SCAN and on the same k-points, another state, with opposed spins and no net moment, has a gap that is 0.10 eV wider.", "Without a U, the gap in r²SCAN of a compound with moments on an open d shell can be several times too narrow."]}, "run_times": {"this_property": ["r²SCAN relaxation in a fixed cell, 6 runs (12 atoms, 240 k-points, spin-polarised): from 12 s (2 steps) to 72 s (5 steps) on 16 vCPUs, summing to 4.6 min.", "r²SCAN single point with band energies, 3 runs (12 atoms, 240 k-points, spin-polarised): from 16 s (bands at 44 k-points) to 27 s (bands at 46 k-points) on 16 vCPUs (Intel Xeon), summing to 63 s.", "Together these used 90 vCPU-minutes."]}}